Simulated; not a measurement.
{"formula": "Ba2Cu2IrO6", "space_group": "R-3m", "property": "relaxed structure and formation energy", "method": {"name": "r²SCAN", "program": "The DFT code, and the DFT code for spin–orbit coupling, in r²SCAN's locally collinear form", "known_error": "On oxides and halides in our tests, it missed measured formation enthalpies by 0.07 eV per atom and volumes by 1% on average. Its competing phases and elements may have used any of our builds. Put on one zero, their energies agreed within 0.13 meV per atom in nine of ten, but about one magnetic run in fifty ended in another state."}, "notes": ["A learned potential took the relaxation's first steps, and DFT finished it. No distortion of lower symmetry was looked for, except any that an order of spins or orbitals brings, so the crystal may be unstable against one.", "The hull is built from a list of measured and predicted phases of these elements, in the same method. Most of those were relaxed by a learned potential and then loosely by DFT, which in a few left the potential's cell as it was.", "In our tests the cohesive energies of 22 transition metals missed by 0.4 eV per atom on average, and a compound carries its elements' errors in proportion.", "The states at the Fermi level are averaged over about 0.1 eV.", "The formation energy is relative to bcc Ba, fcc Cu, fcc Ir and O₂ molecules.", "Our list of phases has no other structure of this formula, so none was compared.", "r²SCAN binds monovalent Cu in oxides too weakly against divalent Cu and the metal, by about 0.1 eV for each Cu atom in our test against measurement. So it makes Cu₂O unstable against CuO and Cu, though the real one is stable.", "Without a U, r²SCAN can turn an insulating oxide or halide with moments into a metal.", "The magnetic orders were compared without spin–orbit coupling, which is strong on Ir, and can change which is lowest.", "r²SCAN can give a metal moments that are too large, or that the real one lacks, and can choose the wrong order."], "caution": "Some of these results are doubtful; see the notes after them.", "values": {"formation_energy_eV_per_atom": -1.599, "energy_above_hull_meV_per_atom": 68, "cohesive_energy_eV_per_atom": 4.87, "band_gap_eV": 0.0, "states_at_fermi_level_per_eV_per_atom": 0.27, "unenhanced_sommerfeld_coefficient_mJ_per_K2_per_mol_of_atoms": 0.64, "density_g_per_cm3": 7.34, "volume_Å3_per_atom": 14.18, "magnetic_order": "antiferromagnetic", "kind_of_order_is_decided_in_this_method": true, "net_moment_μB_per_formula_unit": 0.0, "formation_energy_with_spin_orbit_eV_per_atom": -1.608, "band_gap_with_spin_orbit_eV": 0.0, "states_at_fermi_level_with_spin_orbit_per_eV_per_atom": 0.3, "dimensions_of_bonding": 3, "is_polar": false, "nearest_neighbours_Å": {"Cu–O": 1.86, "Ir–O": 1.97, "Ba–O": 2.74}, "neighbours": {"Ba": "9 O (3 at 2.74 and 6 at 2.98 Å) and 1 Cu at 2.99 Å [3 more O at 3.49 Å]", "Cu": "3 O at 1.86 Å and 1 Cu at 2.67 Å [CuO₃ trigonal plane]", "Ir": "6 O at 1.97 Å [IrO₆ octahedron, angles 85 to 95°]", "O": "1 Cu at 1.86 Å, 1 Ir at 1.97 Å (Cu–O–Ir 142°) and 3 Ba (1 at 2.74 and 2 at 2.98 Å)"}, "shortest_distances_of_other_pairs_Å": {"Ba–Ir": 3.5, "Cu–Ir": 3.62, "Ba–Ba": 3.83}, "lowest_mixture_of_other_formulas": [{"formula": "Ba4CuIr2O9", "space_group": "P1", "share_of_atoms": 0.727, "formation_energy_eV_per_atom": -2.003, "structure_is_by_analogy": true}, {"formula": "CuO", "space_group": "C2/c", "share_of_atoms": 0.273, "formation_energy_eV_per_atom": -0.771, "structure_is_from": "the Materials Project"}], "energy_above_that_mixture_meV_per_atom": 68}, "structure": {"cell": {"a": 5.878, "c": 15.642}, "sites": [["Ba", "6c", 0, 0, 0.2236], ["Cu", "6c", 0, 0, 0.4146], ["Ir", "3a", 0, 0, 0], ["O", "18h", 0.1507, 0.8493, 0.0788]], "relaxed_in": "r²SCAN", "before_relaxation": {"source": "a calculated one from the Alexandria database", "space_group": "R-3m", "cell": {"a": 5.93, "c": 15.98}, "sites": [["Ba", "6c", 0, 0, 0.2218], ["Cu", "6c", 0, 0, 0.4121], ["Ir", "3a", 0, 0, 0], ["O", "18h", 0.1509, 0.8491, 0.0788]]}}, "notes_on_the_results": {"notes": ["The values with spin–orbit coupling rest on a further run, with no atom moved and the spins started along c. All the others leave it out. The states vary steeply with energy near the Fermi level, so their average can be far from the density at that level itself.", "Through its 9 O, Ba shares faces with 3 Ba and 1 Ir, edges with 3 Cu and 3 Ir, and corners with 6 Ba and 3 Cu. Through its 3 O, Cu shares edges with 3 Ba, and corners with 3 Ba and 3 Ir. Through its 6 O, Ir shares faces with 2 Ba, edges with 6 Ba, and corners with 6 Cu.", "A non-collinear magnetic order, of which none was calculated, is likely to be lower.", "In its magnetic order, a distortion shifts atoms by up to 0.01 Å, which is averaged out in the structure that is given.", "The spins' common axis was held where it started, and another may be lower in energy.", "With spin–orbit coupling, Ir's spin density can point many ways within each atom, and r²SCAN has no unique form for that. The run with it takes the locally collinear form, which follows the spin's direction at each point. The gap and Ir's spin can depend strongly on that choice, and on the code. The projected form, which is the DFT code's default and takes only the spin along one axis, tends to give narrower gaps, and the multicollinear form wider ones. None is known to be the most accurate. We haven't tested this form's energies or densities of states against another code."]}, "run_times": {"relaxation_and_ground_state": ["The learned potential PET-MAD, first guess at the structure, which DFT may not use (11 atoms): 18 s on 4 vCPUs (AMD EPYC).", "r²SCAN single point, 5 runs (11 atoms): from 11 s (6×6×6 k-mesh, light settings) to 30 s (6×6×6 k-mesh, spin-polarised, light settings) on 4 vCPUs (AMD EPYC), summing to 88 s.", "r²SCAN single point, 11 runs (spin-polarised): from 9 s (22 atoms, 108 k-points, light settings) to 70 s (22 atoms, 392 k-points) on 16 vCPUs (AMD EPYC), summing to 4.0 min.", "r²SCAN relaxation, 2 runs (spin-polarised): 13 s (11 atoms, 320 k-points, 5 steps) and 26 s (22 atoms, 144 k-points, 6 steps) on 16 vCPUs (AMD EPYC).", "r²SCAN single point with band energies (22 atoms, 392 k-points, bands at 232 k-points, spin-polarised): 85 s on 16 vCPUs (AMD EPYC).", "r²SCAN single point (22 atoms, 64 k-points, with the density of states on a finer mesh, spin-polarised): 1.7 min on 16 vCPUs (Intel Xeon).", "r²SCAN+SOC single point (22 atoms, 64 k-points, with the density of states on a finer mesh): 9.6 min on 16 vCPUs (Intel Xeon).", "Together these used 4.7 vCPU-hours."]}}